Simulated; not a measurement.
{"formula": "VCoGa", "space_group": "P6_3/mmc", "property": "a calculation that gave no result", "of": {"calculation": "the spins' linear response", "settings": {"transition": "Néel", "functional": "r2SCAN"}}, "method": {"name": "the spins' linear response, for the crystal as relaxed in r²SCAN", "program": "dft"}, "notes": ["The remaining notes are on the crystal's structure and ground state.", "r²SCAN puts the magnetic metals Cr, Fe and Co too low in energy beside many of their compounds, so one that has been made can seem unstable, most of all where that element is among its competing phases."], "caution": "The crystal's structure or ground state is in some doubt; see the notes after the results.", "structure": {"cell": {"a": 4.148, "c": 4.918}, "sites": [["V", "2a", 0, 0, 0], ["Co", "2c", "1/3", "2/3", 0.25], ["Ga", "2d", "1/3", "2/3", 0.75]], "relaxed_in": "r²SCAN", "starting_structure": "a calculated one from the Alexandria database"}, "ground_state": {"method": "r²SCAN", "program": "dft", "energy_above_hull_meV_per_atom": 113, "magnetic_order": "antiferromagnetic", "kind_of_order_is_decided_in_this_method": false}, "notes_on_the_results": {"notes": ["The calculation in r²SCAN gave no ordering temperature. The response couldn't be completed, as happens where a moment dies on the finer mesh or the state is unstable, so there are no values.", "The remaining notes are on the crystal's structure and ground state.", "The magnetic order is undecided, since the lowest states are too close to rank with confidence. DFT often gives a metal weak moments that the real one lacks, so this one's may not be real."]}, "run_times": {"this_calculation": ["r²SCAN single point (6 atoms, 294 k-points, spin-polarised, light settings): 10 s on 4 vCPUs (AMD EPYC).", "r²SCAN single point with exchange couplings, stopped by an error (6 atoms, 1,440 k-points, spin-polarised): 1.7 min on 16 vCPUs (AMD EPYC).", "Together these used 28 vCPU-minutes."]}}